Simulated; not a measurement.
{"formula": "LiCa2AtO6", "space_group": "R-3", "property": "spin–orbit splittings at the band edges", "method": {"name": "r²SCAN with spin–orbit coupling", "program": "dft", "known_error": "In our tests on 11 semiconductors with no atom heavier than tellurium, r²SCAN's split-off energies were typically 5% under the measured ones (in Carrier and Wei, arXiv:cond-mat/0403409), while its gaps are usually too narrow, and its spin splittings have had only one test against measurement (Sakano et al., arXiv:1205.3005)."}, "notes": ["The bands, and so the gap, were made self-consistent with spin–orbit coupling, with no atom moved.", "The crystal has an inversion, which with time reversal keeps every level twofold, so no band's spins are split.", "Coordinates of k are in the reciprocal axes of the conventional cell.", "The remaining notes are on the crystal's structure and ground state.", "Nearly all the compounds of At from which the hull is built are copies of like elements' compounds, so a missing competing phase is likelier than usual.", "Spin–orbit coupling, left out unless a result names it, is strong in At. In our r²SCAN tests it raised four astatides' formation energies by 0.2 eV per At atom, lowered KAtF₄'s by as much, and narrowed the astatides' gaps by up to 0.9 eV.", "The gap in r²SCAN is typically 20 to 30% too narrow, by our tests."], "values": {"r²SCAN_gap_without_the_coupling_eV": 2.05, "r²SCAN_gap_with_the_coupling_eV": 2.09, "valence_top_at": "zone-boundary point k = (0.5, 0, 0.5)", "conduction_bottom_at": "Γ", "valence_spin_splitting_meV": 0, "valence_spin_splitting_coefficient_α_eV_Å": 0, "conduction_spin_splitting_meV": 0, "conduction_spin_splitting_coefficient_α_eV_Å": 0}, "structure": {"cell": {"a": 5.668, "c": 13.551}, "sites": [["Li", "3a", 0, 0, 0], ["Ca", "6c", 0, 0, 0.2575], ["At", "3b", 0, 0, 0.5], ["O", "18f", 0.0211, 0.4196, 0.2514]], "relaxed_in": "r²SCAN", "starting_structure": "a guess, made by putting other elements into another crystal's structure, with its cell estimated from like compounds, by learned potentials and a fit to DFT's volumes"}, "ground_state": {"method": "r²SCAN", "program": "dft", "energy_above_hull_meV_per_atom": 39, "magnetic_order": "none"}, "notes_on_the_results": {"notes": ["Without the coupling, neither edge is a threefold level that lies clear of the other bands, so no split-off energy is given."]}, "run_times": {"this_property": ["r²SCAN+SOC single point with band energies (10 atoms, 4×4×4 k-mesh, with a search for the band edges over many further k-points): 78 s on 16 vCPUs (Intel Xeon)."]}}